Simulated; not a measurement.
{"formula": "Ti2ON2", "space_group": "P1", "property": "electric field gradients and quadrupole couplings", "method": {"name": "r²SCAN", "program": "dft", "known_error": "In our tests on 74 crystals, 83 quadrupole couplings of various elements lay typically 10% from the measured ones, and within 25% four times in five, though small ones can be far off."}, "notes": ["The gradients are for atoms at rest. Vzz is the tensor's principal value of largest size. A coupling is the size of eQVzz/h, for the isotope's tabulated quadrupole moment Q (Stone, IAEA, INDC(NDS)-0833, 2021). A site's number counts its element's sites in the structure's order.", "The remaining notes are on the crystal's structure and ground state.", "The gap in r²SCAN is typically 20 to 30% too narrow, by our tests."], "caution": "Some of these results are doubtful; see the notes after them.", "values": {"sites": {"Ti1": {"Vzz_1e21_V_per_m2": 4.36, "asymmetry": 0.63, "isotope": "49Ti", "quadrupole_coupling_size_MHz": 26.1, "highest_NQR_line_MHz": 5.35}, "Ti2": {"Vzz_1e21_V_per_m2": 4.0, "asymmetry": 0.58, "isotope": "49Ti", "quadrupole_coupling_size_MHz": 23.9, "highest_NQR_line_MHz": 4.94}, "Ti3": {"Vzz_1e21_V_per_m2": 5.55, "asymmetry": 0.92, "isotope": "49Ti", "quadrupole_coupling_size_MHz": 33.1, "highest_NQR_line_MHz": 6.45}, "Ti4": {"Vzz_1e21_V_per_m2": -3.57, "asymmetry": 0.82, "isotope": "49Ti", "quadrupole_coupling_size_MHz": 21.3, "highest_NQR_line_MHz": 4.24}, "Ti5": {"Vzz_1e21_V_per_m2": 4.34, "asymmetry": 0.36, "isotope": "49Ti", "quadrupole_coupling_size_MHz": 25.9, "highest_NQR_line_MHz": 5.48}, "Ti6": {"Vzz_1e21_V_per_m2": 5.54, "asymmetry": 0.26, "isotope": "49Ti", "quadrupole_coupling_size_MHz": 33.1, "highest_NQR_line_MHz": 7.04}, "Ti7": {"Vzz_1e21_V_per_m2": -4.39, "asymmetry": 0.65, "isotope": "49Ti", "quadrupole_coupling_size_MHz": 26.2, "highest_NQR_line_MHz": 5.37}, "Ti8": {"Vzz_1e21_V_per_m2": 6.51, "asymmetry": 0.82, "isotope": "49Ti", "quadrupole_coupling_size_MHz": 38.9, "highest_NQR_line_MHz": 7.73}, "Ti9": {"Vzz_1e21_V_per_m2": -2.66, "asymmetry": 0.77, "isotope": "49Ti", "quadrupole_coupling_size_MHz": 15.9, "highest_NQR_line_MHz": 3.19}, "Ti10": {"Vzz_1e21_V_per_m2": 2.58, "asymmetry": 0.97, "isotope": "49Ti", "quadrupole_coupling_size_MHz": 15.4, "highest_NQR_line_MHz": 2.97}, "Ti11": {"Vzz_1e21_V_per_m2": -5.25, "asymmetry": 0.9, "isotope": "49Ti", "quadrupole_coupling_size_MHz": 31.4, "highest_NQR_line_MHz": 6.13}, "Ti12": {"Vzz_1e21_V_per_m2": -4.34, "asymmetry": 0.25, "isotope": "49Ti", "quadrupole_coupling_size_MHz": 25.9, "highest_NQR_line_MHz": 5.52}, "Ti13": {"Vzz_1e21_V_per_m2": 4.75, "asymmetry": 0.34, "isotope": "49Ti", "quadrupole_coupling_size_MHz": 28.4, "highest_NQR_line_MHz": 6.01}, "Ti14": {"Vzz_1e21_V_per_m2": 4.43, "asymmetry": 0.36, "isotope": "49Ti", "quadrupole_coupling_size_MHz": 26.5, "highest_NQR_line_MHz": 5.6}, "Ti15": {"Vzz_1e21_V_per_m2": -5.14, "asymmetry": 0.67, "isotope": "49Ti", "quadrupole_coupling_size_MHz": 30.7, "highest_NQR_line_MHz": 6.26}, "Ti16": {"Vzz_1e21_V_per_m2": 4.55, "asymmetry": 0.94, "isotope": "49Ti", "quadrupole_coupling_size_MHz": 27.2, "highest_NQR_line_MHz": 5.27}, "O1": {"Vzz_1e21_V_per_m2": -1.97, "asymmetry": 0.88, "isotope": "17O", "quadrupole_coupling_size_MHz": 1.22, "highest_NQR_line_MHz": 0.329}, "O2": {"Vzz_1e21_V_per_m2": 1.9, "asymmetry": 0.84, "isotope": "17O", "quadrupole_coupling_size_MHz": 1.18, "highest_NQR_line_MHz": 0.32}, "O3": {"Vzz_1e21_V_per_m2": 2.03, "asymmetry": 0.61, "isotope": "17O", "quadrupole_coupling_size_MHz": 1.26, "highest_NQR_line_MHz": 0.355}, "O4": {"Vzz_1e21_V_per_m2": -2.19, "asymmetry": 0.78, "isotope": "17O", "quadrupole_coupling_size_MHz": 1.35, "highest_NQR_line_MHz": 0.371}, "O5": {"Vzz_1e21_V_per_m2": -2.12, "asymmetry": 0.85, "isotope": "17O", "quadrupole_coupling_size_MHz": 1.31, "highest_NQR_line_MHz": 0.355}, "O6": {"Vzz_1e21_V_per_m2": 1.72, "asymmetry": 0.94, "isotope": "17O", "quadrupole_coupling_size_MHz": 1.06, "highest_NQR_line_MHz": 0.285}, "O7": {"Vzz_1e21_V_per_m2": 2.03, "asymmetry": 0.97, "isotope": "17O", "quadrupole_coupling_size_MHz": 1.26, "highest_NQR_line_MHz": 0.335}, "O8": {"Vzz_1e21_V_per_m2": 1.95, "asymmetry": 0.55, "isotope": "17O", "quadrupole_coupling_size_MHz": 1.21, "highest_NQR_line_MHz": 0.345}, "N1": {"Vzz_1e21_V_per_m2": -1.05, "asymmetry": 0.51, "Vzz_axis": "at 61° to its shortest bond (to Ti)", "isotope": "14N", "quadrupole_coupling_size_MHz": 0.52, "highest_NQR_line_MHz": 0.456}, "N2": {"Vzz_1e21_V_per_m2": 1.11, "asymmetry": 0.62, "Vzz_axis": "at 24° to its shortest bond (to Ti)", "isotope": "14N", "quadrupole_coupling_size_MHz": 0.551, "highest_NQR_line_MHz": 0.499}, "N3": {"Vzz_1e21_V_per_m2": -1.03, "asymmetry": 0.91, "Vzz_axis": "at 17° to its shortest bond (to Ti)", "isotope": "14N", "quadrupole_coupling_size_MHz": 0.511, "highest_NQR_line_MHz": 0.5}, "N4": {"Vzz_1e21_V_per_m2": 1.21, "asymmetry": 0.83, "Vzz_axis": "at 75° to its shortest bond (to Ti)", "isotope": "14N", "quadrupole_coupling_size_MHz": 0.6, "highest_NQR_line_MHz": 0.574}, "N5": {"Vzz_1e21_V_per_m2": 1.19, "asymmetry": 0.85, "Vzz_axis": "at 71° to its shortest bond (to Ti)", "isotope": "14N", "quadrupole_coupling_size_MHz": 0.589, "highest_NQR_line_MHz": 0.566}, "N6": {"Vzz_1e21_V_per_m2": -1.03, "asymmetry": 0.96, "Vzz_axis": "at 34° to its shortest bond (to Ti)", "isotope": "14N", "quadrupole_coupling_size_MHz": 0.507, "highest_NQR_line_MHz": 0.502}, "N7": {"Vzz_1e21_V_per_m2": 0.76, "asymmetry": 0.61, "Vzz_axis": "at 60° to its shortest bond (to Ti)", "isotope": "14N", "quadrupole_coupling_size_MHz": 0.378, "highest_NQR_line_MHz": 0.341}, "N8": {"Vzz_1e21_V_per_m2": 1.08, "asymmetry": 0.89, "Vzz_axis": "at 56° to its shortest bond (to Ti)", "isotope": "14N", "quadrupole_coupling_size_MHz": 0.534, "highest_NQR_line_MHz": 0.519}, "N9": {"Vzz_1e21_V_per_m2": 1.22, "asymmetry": 0.92, "Vzz_axis": "at 57° to its shortest bond (to Ti)", "isotope": "14N", "quadrupole_coupling_size_MHz": 0.604, "highest_NQR_line_MHz": 0.593}, "N10": {"Vzz_1e21_V_per_m2": 1.25, "asymmetry": 0.93, "Vzz_axis": "at 75° to its shortest bond (to Ti)", "isotope": "14N", "quadrupole_coupling_size_MHz": 0.617, "highest_NQR_line_MHz": 0.605}, "N11": {"Vzz_1e21_V_per_m2": 1.04, "asymmetry": 0.56, "Vzz_axis": "at 28° to its shortest bond (to Ti)", "isotope": "14N", "quadrupole_coupling_size_MHz": 0.512, "highest_NQR_line_MHz": 0.455}, "N12": {"Vzz_1e21_V_per_m2": 0.89, "asymmetry": 0.83, "Vzz_axis": "at 37° to its shortest bond (to Ti)", "isotope": "14N", "quadrupole_coupling_size_MHz": 0.439, "highest_NQR_line_MHz": 0.42}, "N13": {"Vzz_1e21_V_per_m2": 0.66, "asymmetry": 0.86, "Vzz_axis": "at 72° to its shortest bond (to Ti)", "isotope": "14N", "quadrupole_coupling_size_MHz": 0.327, "highest_NQR_line_MHz": 0.315}, "N14": {"Vzz_1e21_V_per_m2": 1.39, "asymmetry": 0.75, "Vzz_axis": "at 74° to its shortest bond (to Ti)", "isotope": "14N", "quadrupole_coupling_size_MHz": 0.689, "highest_NQR_line_MHz": 0.646}, "N15": {"Vzz_1e21_V_per_m2": -0.93, "asymmetry": 0.56, "Vzz_axis": "at 79° to its shortest bond (to Ti)", "isotope": "14N", "quadrupole_coupling_size_MHz": 0.458, "highest_NQR_line_MHz": 0.408}, "N16": {"Vzz_1e21_V_per_m2": 1.17, "asymmetry": 0.88, "Vzz_axis": "at 32° to its shortest bond (to Ti)", "isotope": "14N", "quadrupole_coupling_size_MHz": 0.578, "highest_NQR_line_MHz": 0.561}}}, "structure": {"cell": {"a": 8.152, "b": 8.166, "c": 8.168, "alpha": 109.64, "beta": 109.36, "gamma": 109.34}, "sites": [["Ti", "1a", 0, 0, 0], ["Ti", "1a", 0.0066, 0.5114, 0.4991], ["Ti", "1a", 0.0389, 0.284, 0.8324], ["Ti", "1a", 0.2178, 0.2491, 0.5393], ["Ti", "1a", 0.2476, 0.0468, 0.7813], ["Ti", "1a", 0.2645, 0.5508, 0.2962], ["Ti", "1a", 0.2996, 0.8408, 0.0394], ["Ti", "1a", 0.4661, 0.803, 0.7546], ["Ti", "1a", 0.5017, 0.5783, 0.0769], ["Ti", "1a", 0.5156, 0.0874, 0.5799], ["Ti", "1a", 0.5618, 0.3053, 0.3326], ["Ti", "1a", 0.7148, 0.7567, 0.5475], ["Ti", "1a", 0.7447, 0.042, 0.2793], ["Ti", "1a", 0.7715, 0.5563, 0.7951], ["Ti", "1a", 0.8152, 0.3433, 0.0517], ["Ti", "1a", 0.9766, 0.8074, 0.2547], ["O", "1a", 0.2537, 0.593, 0.0643], ["O", "1a", 0.27, 0.5064, 0.5253], ["O", "1a", 0.2968, 0.0932, 0.0651], ["O", "1a", 0.4807, 0.3252, 0.5598], ["O", "1a", 0.5344, 0.0872, 0.8448], ["O", "1a", 0.7114, 0.543, 0.0214], ["O", "1a", 0.7695, 0.8217, 0.3404], ["O", "1a", 0.992, 0.2889, 0.568], ["N", "1a", 0.0267, 0.2756, 0.0677], ["N", "1a", 0.0333, 0.5958, 0.3037], ["N", "1a", 0.0336, 0.7691, 0.026], ["N", "1a", 0.2129, 0.7736, 0.7537], ["N", "1a", 0.2209, 0.9995, 0.5196], ["N", "1a", 0.3086, 0.3234, 0.8346], ["N", "1a", 0.4837, 0.4964, 0.2782], ["N", "1a", 0.4925, 0.8222, 0.5199], ["N", "1a", 0.5252, 0.0426, 0.3333], ["N", "1a", 0.5344, 0.8113, 0.0192], ["N", "1a", 0.7196, 0.7817, 0.8032], ["N", "1a", 0.7469, 0.2697, 0.2393], ["N", "1a", 0.7953, 0.3085, 0.7802], ["N", "1a", 0.8066, 0.5525, 0.5675], ["N", "1a", 0.9827, 0.0069, 0.7388], ["N", "1a", 0.9983, 0.0599, 0.2573]], "relaxed_in": "r²SCAN", "starting_structure": "a calculated one from the Materials Project"}, "ground_state": {"method": "r²SCAN", "program": "dft", "energy_above_hull_meV_per_atom": 63, "magnetic_order": "none"}, "notes_on_the_results": {"notes": ["By Löwdin's projections, N10's p orbital along the axis of Vzz holds 1.38 electrons, and the two across it 1.41 each on average; N14's p orbital along the axis of Vzz holds 1.38 electrons, and the two across it 1.41 each on average; N9's p orbital along the axis of Vzz holds 1.39 electrons, and the two across it 1.42 each on average. These counts move charge from anions to cations, so they compare only between sites with like neighbours, and to about 0.03 electron. In our tests an imbalance of under 0.2 electron followed the gradient poorly.", "Where the asymmetry is near 1, Vzz's sign and axis say little."]}, "run_times": {"this_property": ["r²SCAN single point with electric field gradients (40 atoms, 96 k-points): 42 s on 16 vCPUs (AMD EPYC).", "r²SCAN single point (40 atoms, 96 k-points): 93 s on 16 vCPUs (AMD EPYC).", "Together these used 36 vCPU-minutes."]}}